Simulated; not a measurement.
{"formula": "LaAg2GaAl", "space_group": "P4/nmm", "property": "orbital make-up of the electronic states", "method": {"name": "r²SCAN, with Löwdin's projections of the states", "program": "our DFT code", "known_error": "In our tests on 61 crystals, our DFT code and VASP agreed within 0.05 eV on a centre and 1 point on a share nine times in ten, but another choice of orbitals often changes a share by 10 to 60% of itself, and typically moves a centre by 0.1 eV, or by 0.3 for an early metal's d and 0.7 for a metal's p."}, "notes": ["Our DFT code projects the states on free atoms' orbitals, made orthogonal by Löwdin's method, and our own script averages over energy, so counts and shares are approximate.", "A shell's centre is the mean energy of the middle 80% of its filled states, over all its element's atoms, and its marks are the means around their 10% and 90% points. Its count includes its share of the bonds, so a formally empty shell has one too.", "Energies are from the Fermi level, and states are counted down to −12 eV, or −17 for La 5d, Ga 4s, Ga 4p and Al 3p. A shell may have gaps between its marks, so its centre is a mean and needn't be a level. Weight in a distant band can pull a mark far out, and the centre too.", "Densities of states are of both spins, and are converged to about 5%, except beside narrow peaks and in dips. Those at the Fermi level are averaged over about 0.1 eV, so beside a steep edge they take in its tail.", "The rest of the states lies in shells that aren't named, such as most elements' outer s, or in no orbital, as between the atoms. Most metals' empty p shells aren't projected on, so their neighbours' counts and shares take in part of that weight.", "The d shell of La is wide enough to take in part of the neighbours' states, so its weight in the filled states and at the Fermi level can be too high.", "The f shell of La is empty in the free atom, so its count is mixed in from other states, and its weight in the filled states and at the Fermi level depends much on the projection."], "values": {"filled_shells": {"La 5d": {"electrons_per_atom": 2.1, "centre_eV": -1.98, "lower_mark_eV": -6.2, "upper_mark_eV": -0.2}, "La 4f": {"electrons_per_atom": 0.1, "centre_eV": -1.58, "lower_mark_eV": -5.5, "upper_mark_eV": -0.2}, "Ag 4d": {"electrons_per_atom": 9.7, "centre_eV": -5.37, "lower_mark_eV": -6.2, "upper_mark_eV": -4.5}, "Ga 4s": {"electrons_per_atom": 1.3, "centre_eV": -6.2, "lower_mark_eV": -8.6, "upper_mark_eV": -2.0}, "Ga 4p": {"electrons_per_atom": 2.3, "centre_eV": -2.56, "lower_mark_eV": -6.6, "upper_mark_eV": -0.4}, "Al 3p": {"electrons_per_atom": 2.4, "centre_eV": -2.17, "lower_mark_eV": -5.6, "upper_mark_eV": -0.3}}, "states_at_the_fermi_level_per_eV_per_atom": 0.59, "mean_states_per_eV_per_atom_in_ranges_from_the_fermi_level": {"−1.5 to 0 eV": 0.56, "−0.3 to 0 eV": 0.61, "0 to 0.3 eV": 0.51, "0 to 1.5 eV": 0.39}, "shares_at_the_fermi_level_percent": {"La 5d": 39, "Al 3p": 26, "Ga 4p": 16, "Ag 4d": 6, "La 4f": 3, "Ga 4s": 1, "the rest": 9}, "states_at_the_fermi_level_per_eV_per_atom_of_its_element": {"La 5d": 1.15, "La 4f": 0.092, "Ag 4d": 0.087, "Ga 4s": 0.044, "Ga 4p": 0.46, "Al 3p": 0.75}}, "structure": {"origin_choice": 2, "cell": {"a": 4.492, "c": 10.564}, "sites": [["La", "2c", 0.25, 0.25, 0.2572], ["Ag", "2a", 0.75, 0.25, 0], ["Ag", "2c", 0.25, 0.25, 0.6304], ["Ga", "2b", 0.75, 0.25, 0.5], ["Al", "2c", 0.25, 0.25, 0.8719]], "relaxed_in": "r²SCAN", "starting_structure": "a calculated one from the Open Quantum Materials Database"}, "ground_state": {"method": "r²SCAN", "program": "our DFT code", "energy_above_hull_meV_per_atom": 74, "magnetic_order": "none"}, "notes_on_the_results": {"notes": ["Within 1.5 eV of the Fermi level the density of states, per eV and atom and averaged over about 0.1 eV, is highest (0.71) at −0.45 eV. It stays above half of that from −1.43 to +1.03 eV. Within 1.5 eV of the Fermi level it is lowest (0.27) at +1.25 eV."]}, "run_times": {"this_property": ["Our DFT code, r²SCAN single point with density of states (10 atoms, 256 k-points, 1,575-point k-mesh for the density of states): 23 s on 16 vCPUs (AMD EPYC)."]}}